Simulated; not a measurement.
{"formula": "Ba2Ni2Zn", "space_group": "Immm", "property": "relaxed structure and formation energy", "method": {"name": "r²SCAN", "program": "dft", "known_error": "On alloys and other crystals with few anions or none in our tests, it missed measured formation enthalpies by 0.05 eV per atom and volumes by 1.5% on average. Its competing phases and elements may have used any of our builds. Put on one zero, their energies agreed within 0.13 meV per atom in nine of ten, but about one magnetic run in fifty ended in another state."}, "notes": ["The hull is built from a list of measured and predicted phases of these elements, in the same method. Most of those were relaxed by a learned potential and then loosely by DFT, which in a few left the potential's cell as it was.", "In our tests the cohesive energies of 22 transition metals missed by 0.4 eV per atom on average, and a compound carries its elements' errors in proportion.", "The states at the Fermi level are averaged over about 0.1 eV.", "The formation energy is relative to bcc Ba, ferromagnetic fcc Ni and hcp Zn."], "caution": "Some of these results are doubtful; see the notes after them.", "values": {"formation_energy_eV_per_atom": -0.014, "energy_above_hull_meV_per_atom": 99, "cohesive_energy_eV_per_atom": 2.98, "band_gap_eV": 0.0, "states_at_fermi_level_per_eV_per_atom": 0.78, "unenhanced_sommerfeld_coefficient_mJ_per_K2_per_mol_of_atoms": 1.84, "density_g_per_cm3": 5.95, "volume_Å3_per_atom": 25.52, "magnetic_order": "none", "dimensions_of_bonding": 3, "is_polar": false, "nearest_neighbours_Å": {"Ni–Ni": 2.29, "Ni–Zn": 2.46, "Ba–Ni": 3.23}, "neighbours": {"Ba": "6 Ni (2 at 3.23 and 4 at 3.40 Å), 5 Ba (1 at 3.53 and 4 at 3.96 Å) and 4 Zn (2 at 3.53 and 2 at 3.72 Å)", "Ni": "1 Ni at 2.29 Å, 2 Zn at 2.46 Å and 6 Ba (2 at 3.23 and 4 at 3.40 Å)", "Zn": "4 Ni at 2.46 Å and 8 Ba (4 at 3.53 and 4 at 3.72 Å) [icosahedron]"}, "energy_above_that_mixture_meV_per_atom": 99}, "structure": {"cell": {"a": 4.359, "b": 6.122, "c": 9.565}, "sites": [["Ba", "4i", 0, 0, 0.3153], ["Ni", "4g", 0, 0.1874, 0], ["Zn", "2b", 0, 0.5, 0.5]], "relaxed_in": "r²SCAN", "before_relaxation": {"source": "a guess, made by putting other elements into a structure that a learned potential had relaxed, and scaling its cell", "space_group": "Immm", "cell": {"a": 4.433, "b": 5.819, "c": 9.635}, "sites": [["Ba", "4i", 0, 0, 0.3082], ["Ni", "4g", 0, 0.2365, 0], ["Zn", "2b", 0, 0.5, 0.5]]}}, "notes_on_the_results": {"notes": ["DFT reaches this structure both by itself and after a learned potential has taken the relaxation's first steps. No distortion of lower symmetry was looked for, except any that an order of spins or orbitals brings, so the crystal may be unstable against one.", "Another structure of this formula, one from Alexandria in space group R-3m, lies 99 meV per atom below the crystal. That structure has a formation energy of −0.113 eV per atom and 29.0 Å³ per atom, and is listed with 5 atoms in its primitive cell. On its own mesh of k-points, that structure's gap is zero in r²SCAN.", "No lower state came from starting with parallel or opposed spins."]}, "run_times": {"relaxation_and_ground_state": ["The learned potential PET-OMat, first guess at the structure, which DFT may not use (5 atoms): 15 s on 4 vCPUs (AMD EPYC).", "r²SCAN single point, 10 runs: from 11 s (5 atoms, 256 k-points, spin-polarised, light settings) to 29 s (10 atoms, 128 k-points, spin-polarised, light settings) on 4 vCPUs, summing to 2.6 min.", "r²SCAN single point, 2 runs (10 atoms, 128 k-points, spin-polarised, light settings): 11 to 12 s each on 16 vCPUs.", "r²SCAN relaxation, 2 runs (5 atoms): 22 s (120 k-points, 6 steps) and 29 s (300 k-points, 5 steps) on 4 vCPUs (Intel Xeon).", "r²SCAN single point with band energies (5 atoms, 432 k-points, bands at 300 k-points): 7 s on 16 vCPUs (AMD EPYC).", "Together these used 23 vCPU-minutes."]}}